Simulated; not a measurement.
{"formula": "LaAg5Al2", "space_group": "Immm", "property": "relaxed structure and formation energy", "method": {"name": "r²SCAN", "program": "dft", "known_error": "On alloys and other crystals with few anions or none in our tests, it missed measured formation enthalpies by 0.05 eV per atom and volumes by 1.5% on average. Its competing phases and elements may have used any of our builds. Put on one zero, their energies agreed within 0.13 meV per atom in nine of ten, but about one magnetic run in fifty ended in another state."}, "notes": ["A learned potential took the relaxation's first steps, and DFT finished it. No distortion of lower symmetry was looked for, except any that an order of spins or orbitals brings, so the crystal may be unstable against one.", "The hull is built from a list of measured and predicted phases of these elements, in the same method. Most of those were relaxed by a learned potential and then loosely by DFT, which in a few left the potential's cell as it was.", "In our tests the cohesive energies of 22 transition metals missed by 0.4 eV per atom on average, and a compound carries its elements' errors in proportion.", "The states at the Fermi level are averaged over about 0.1 eV.", "A label such as Ag1 counts that element's sites, in the structure's order.", "The formation energy is relative to double hcp La, fcc Ag and fcc Al.", "Our list of phases has no other structure of this formula, so none was compared."], "values": {"formation_energy_eV_per_atom": -0.178, "energy_above_hull_meV_per_atom": 91, "cohesive_energy_eV_per_atom": 3.36, "band_gap_eV": 0.0, "states_at_fermi_level_per_eV_per_atom": 0.41, "unenhanced_sommerfeld_coefficient_mJ_per_K2_per_mol_of_atoms": 0.97, "density_g_per_cm3": 7.54, "volume_Å3_per_atom": 20.16, "magnetic_order": "none", "dimensions_of_bonding": 3, "is_polar": false, "nearest_neighbours_Å": {"Ag–Al": 2.57, "La–Al": 3.29}, "neighbours": {"La": "4 Al at 3.29 Å and 10 Ag (8 at 3.48 and 2 at 3.76 Å)", "Ag1": "2 Al at 2.59 Å (180° apart), 8 Ag at 2.93 Å and 2 La at 3.76 Å", "Ag2": "3 Al (1 at 2.57 and 2 at 2.75 Å), 6 Ag at 2.83 to 3.14 Å and 2 La at 3.48 Å", "Al": "7 Ag (2 at 2.57, 1 at 2.59 and 4 at 2.75 Å) and 2 La at 3.29 Å"}, "lowest_mixture_of_other_formulas": [{"formula": "LaAg3Al2", "space_group": "Cmmm", "share_of_atoms": 0.75, "formation_energy_eV_per_atom": -0.359, "structure_is_from": "the Materials Project"}, {"formula": "Ag", "share_of_atoms": 0.25}], "energy_above_that_mixture_meV_per_atom": 91}, "structure": {"cell": {"a": 4.179, "b": 7.526, "c": 10.259}, "sites": [["La", "2a", 0, 0, 0], ["Ag", "2d", 0.5, 0, 0.5], ["Ag", "8l", 0, 0.1882, 0.3546], ["Al", "4j", 0.5, 0, 0.248]], "relaxed_in": "r²SCAN", "before_relaxation": {"source": "a calculated one from the Alexandria database", "space_group": "Immm", "cell": {"a": 4.199, "b": 7.607, "c": 10.312}, "sites": [["La", "2a", 0, 0, 0], ["Ag", "2d", 0.5, 0, 0.5], ["Ag", "8l", 0, 0.1893, 0.3545], ["Al", "4j", 0.5, 0, 0.2469]]}}, "notes_on_the_results": {"notes": ["No lower state came from starting with parallel spins."]}, "run_times": {"relaxation_and_ground_state": ["The learned potential PET-MAD, first guess at the structure, which DFT may not use (8 atoms): 17 s on 4 vCPUs (AMD EPYC).", "r²SCAN single point, 5 runs (8 atoms): from 10 s (72 k-points, spin-polarised) to 21 s (540 k-points) on 4 vCPUs (AMD EPYC), summing to 77 s.", "r²SCAN relaxation, 2 runs (8 atoms, 5 steps): 6 s (288 k-points) and 13 s (540 k-points) on 16 vCPUs (AMD EPYC).", "r²SCAN single point with band energies (8 atoms, 288 k-points, bands at 244 k-points): 11 s on 16 vCPUs (AMD EPYC).", "Together these used 14 vCPU-minutes."]}}